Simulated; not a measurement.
{"formula": "LaMgCuGa2", "space_group": "I-4m2", "property": "orbital make-up of the electronic states", "method": {"name": "r²SCAN, with Löwdin's projections of the states", "program": "our DFT code", "known_error": "In our tests on 61 crystals, our DFT code and VASP agreed within 0.05 eV on a centre and 1 point on a share nine times in ten, but another choice of orbitals often changes a share by 10 to 60% of itself, and typically moves a centre by 0.1 eV, or by 0.3 for an early metal's d and 0.7 for a metal's p."}, "notes": ["Our DFT code projects the states on free atoms' orbitals, made orthogonal by Löwdin's method, and our own script averages over energy, so counts and shares are approximate.", "A shell's centre is the mean energy of the middle 80% of its filled states, over all its element's atoms, and its marks are the means around their 10% and 90% points. Its count includes its share of the bonds, so a formally empty shell has one too.", "Energies are from the Fermi level, and states are counted down to −12 eV, or −17 for La 5d, Ga 4s and Ga 4p. A shell may have gaps between its marks, so its centre is a mean and needn't be a level. Weight in a distant band can pull a mark far out, and the centre too.", "Densities of states are of both spins, and are converged to about 5%, except beside narrow peaks and in dips. Those at the Fermi level are averaged over about 0.1 eV, so beside a steep edge they take in its tail.", "The rest of the states lies in shells that aren't named, such as most elements' outer s, or in no orbital, as between the atoms. Most metals' empty p shells aren't projected on, so their neighbours' counts and shares take in part of that weight.", "The d shell of La is wide enough to take in part of the neighbours' states, so its weight in the filled states and at the Fermi level can be too high.", "The f shell of La is empty in the free atom, so its count is mixed in from other states, and its weight in the filled states and at the Fermi level depends much on the projection."], "structure": {"cell": {"a": 4.321, "c": 10.948}, "sites": [["La", "2a", 0, 0, 0], ["Mg", "2c", 0, 0.5, 0.25], ["Cu", "2d", 0, 0.5, 0.75], ["Ga", "4e", 0, 0, 0.3861]], "relaxed_in": "r²SCAN", "starting_structure": "a calculated one from the Open Quantum Materials Database"}, "values": {"filled_shells": {"La 5d": {"electrons_per_atom": 2.2, "centre_eV": -1.88, "lower_mark_eV": -6.4, "upper_mark_eV": -0.3}, "La 4f": {"electrons_per_atom": 0.1, "centre_eV": -1.34, "lower_mark_eV": -4.2, "upper_mark_eV": -0.2}, "Cu 3d": {"electrons_per_atom": 9.7, "centre_eV": -2.76, "lower_mark_eV": -3.2, "upper_mark_eV": -2.1}, "Ga 4s": {"electrons_per_atom": 1.3, "centre_eV": -6.31, "lower_mark_eV": -7.9, "upper_mark_eV": -2.2}, "Ga 4p": {"electrons_per_atom": 2.7, "centre_eV": -1.99, "lower_mark_eV": -5.3, "upper_mark_eV": -0.4}}, "states_at_the_fermi_level_per_eV_per_atom": 0.42, "mean_states_per_eV_per_atom_in_ranges_from_the_fermi_level": {"−1.5 to 0 eV": 0.64, "−0.3 to 0 eV": 0.49, "0 to 0.3 eV": 0.39, "0 to 1.5 eV": 0.33}, "shares_at_the_fermi_level_percent": {"Ga 4p": 41, "La 5d": 39, "Cu 3d": 5, "La 4f": 4, "Ga 4s": 4, "the rest": 9}, "states_at_the_fermi_level_per_eV_per_atom_of_its_element": {"La 5d": 0.8, "La 4f": 0.075, "Cu 3d": 0.096, "Ga 4s": 0.037, "Ga 4p": 0.43}}, "ground_state": {"method": "r²SCAN", "program": "our DFT code", "energy_above_hull_meV_per_atom": 78, "magnetic_order": "none"}, "notes_on_the_results": {"notes": ["Within 1.5 eV of the Fermi level the density of states, per eV and atom and averaged over about 0.1 eV, is highest (0.99) at −0.55 eV. It stays above half of that from −1.23 to −0.12 eV. Within 1.5 eV of the Fermi level it is lowest (0.20) at +0.80 eV."]}, "run_times": {"this_property": ["Our DFT code, r²SCAN single point with density of states (5 atoms, 9×9×9 k-mesh, 16×16×16 k-mesh for the density of states): 55 s on 4 vCPUs (AMD EPYC)."]}}